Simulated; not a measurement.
{"formula": "Cu3Au", "space_group": "Pm-3m", "property": "sound speeds, the Debye temperature, and rough estimates of the thermal conductivity", "method": {"name": "Christoffel's equation for sound, starting from the crystal as relaxed in revTPSS", "program": "VASP 6.6.1", "run_in": "revTPSS", "by_quantity": ["Debye temperature, longitudinal speed of sound, transverse speed of sound: revTPSS, from the elastic constants"], "in_general": "The elastic constants, from strained cells in the ground state's own method, give the speeds and the Debye temperature. Cahill's model gives the conductivity of a glass, and Slack's formula a rough one for the crystal, with no scattering calculated and the anharmonicity guessed from Poisson's ratio. In our test on 51 measured crystals, with r²SCAN's elastic constants, Slack's was typically off by a factor of 2.6, either way. The ground state's own program gives the stresses. Our own scripts fit the elastic constants to them, and apply the published formulas."}, "values": {"longitudinal_sound_speed_of_a_polycrystal_in_km/s": 4.51, "shear_sound_speed_of_a_polycrystal_in_km/s": 2.2, "Debye_mean_of_the_sound_speeds_in_km/s": 2.44, "highest_sound_speed_in_any_direction_in_km/s": 4.84, "lowest_sound_speed_in_any_direction_in_km/s": 1.64, "acoustic_impedance_of_a_polycrystal_in_MRayl": 56.9, "Debye_temperature_from_the_elastic_constants_in_K": 310, "least_lattice_thermal_conductivity_at_300_K_by_Cahill's_model_in_W/(m_K)": 0.83, "lattice_thermal_conductivity_at_300_K_by_Slack's_formula_in_W/(m_K)": null}, "structure": {"cell": {"a": 3.709}, "sites": [["Cu", "3c", 0, 0.5, 0.5], ["Au", "1a", 0, 0, 0]], "relaxed_in": "revTPSS", "starting_structure": "a measured one from the Crystallography Open Database"}, "notes_on_the_results": {"notes": ["Sound, from the elastic constants by VASP's revTPSS: in a polycrystal 4.51 km/s lengthwise and 2.20 in shear, from a bulk modulus of 175 GPa, a shear modulus of 61.0 GPa and a density of 12.62 g/cm³. Its acoustic impedance is 56.9 MRayl.", "The three waves' speeds in km/s are 4.18, 2.67 and 2.67 along a. Over all directions they range from 1.64 to 4.84.", "Debye temperature: 310 K, from a mean speed of 2.44 km/s, which is over the single crystal's directions and weights the slowest waves most.", "Cahill's model gives 0.83 W/(m K) at 300 K for the conductivity that its lattice would have as a glass, which is roughly the least that it could have.", "In revTPSS it is a metal, whose electrons carry and scatter heat, so Slack's estimate is left out."]}, "run_times": {"this_calculation": ["The learned potential PET-OMat, finite-difference Hessian to precondition DFT's relaxation, 2 runs (4 atoms): 1 s each on 4 vCPUs (Intel Xeon).", "VASP, revTPSS relaxation in a fixed cell for the elastic constants, 2 runs (4 atoms, 20×20×20 k-mesh, 1 step): 4.9 to 5.2 min each on 32 vCPUs.", "Together these used 5.4 vCPU-hours."]}}